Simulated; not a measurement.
{"material": "amorphous Zr₀.₇Mg₀.₃O₁.₇ on InGaAs₂", "family": "amorphous insulators on silicon, germanium and other cubic channels", "design": {"channel": "InGaAs2", "host": "Zr", "guest": "Mg", "share": 0.3, "nitrogen": 0}, "what": "one cell of amorphous Zr₀.₇Mg₀.₃O₁.₇", "formula": "Mg12Zr28O68", "method": "Quenched from the melt with the learned potential PET-MAD, which also gave the vibrations, and relaxed with its cell in r²SCAN (our DFT code). The gap with vibrations is from one snapshot, so its difference from the gap at rest is noisy. A gap is at Γ. It passes over one filled level for every 20 anions, and up to as many empty ones that are spread over fewer than ten atoms. The optical permittivity is from r²SCAN in VASP.", "check_against_measurements": {"summary": "This method failed its check, against internal photoemission from one group on 12 channels and photoemission from seven groups on silicon. Between channels, a change in the insulator's conduction edge over the channel's valence edge was 0.68 eV off (root mean square), where 0.5 was allowed and predicting no change gives 0.70. A change of insulator was 0.69 eV off for electrons, against 0.64, and 0.87 for holes, against 0.92. Without silica, both were about twice as far off as predicting no change. Against internal photoemission, the conduction edges of insulators other than silica lay 0.5 eV too low on silicon, on average, and 0.5 eV too high on germanium. Barriers for holes were 0.7 eV too high on average, and Al₂O₃'s and HfO₂'s on silicon 0.9 to 2.3 eV too high. Nine of the alloy channels weren't compared, SiGe among them. The channel's gap, which the barrier for electrons subtracts, is unchecked, as are the density, the permittivity and the bonds.", "properties": {}}, "caveats": ["By our own rule, a cell is partly crystallised if its cations' strongest Bragg peak is over half a perfect crystal's. Glassy ones have 0.15 to 0.4 of it, and some lie between.", "The hybrid's gaps of these glasses can miss those of real films by about 2 eV either way. Silica's is 9.9 eV against a measured 8.9 (Afanas'ev and Stesmans, 2000)."], "quench_ps": 14.1, "partly_crystallised": false, "density_g_cm3": 4.94, "optical_permittivity_zz": 4.255, "gap_ev": {"r2scan": 4.318, "hse06": 5.393, "dielectric_dependent_pbe0": 5.685, "dielectric_dependent_pbe0_with_vibrations": 5.64}, "cations": {"Mg": {"anions_around": 5.167, "median_bond_angstrom": 2.053}, "Zr": {"anions_around": 6.607, "median_bond_angstrom": 2.125}}, "largest_force_left_ev_angstrom": 0.033, "structure_from_learned_potential": {"lattice_angstrom": [[10.992, 0.0, 0.0], [0.0, 10.992, 0.0], [0.0, 0.0, 10.992]], "sites_fractional": [["Mg", 0.4165, 0.0387, 0.6293], ["O", 0.6363, 0.5654, 0.8762], ["O", 0.0609, 0.6052, 0.5462], ["Mg", 0.8105, 0.398, 0.6332], ["Zr", 0.9614, 0.2093, 0.1438], ["O", 0.0272, 0.2969, 0.3266], ["O", 0.6332, 0.9865, 0.6664], ["Zr", 0.3407, 0.7631, 0.1898], ["O", 0.8416, 0.3216, 0.4813], ["O", 0.7769, 0.7522, 0.6868], ["O", 0.3497, 0.1917, 0.5206], ["O", 0.2597, 0.9402, 0.5933], ["O", 0.1022, 0.3755, 0.5383], ["O", 0.7259, 0.966, 0.1893], ["Zr", 0.9122, 0.1428, 0.8171], ["Mg", 0.8873, 0.8959, 0.5572], ["Zr", 0.1778, 0.4984, 0.152], ["O", 0.6394, 0.4314, 0.6677], ["Mg", 0.216, 0.5103, 0.5975], ["Zr", 0.4525, 0.3556, 0.6178], ["O", 0.6115, 0.2288, 0.9607], ["Mg", 0.1177, 0.9265, 0.088], ["Zr", 0.9673, 0.4583, 0.9081], ["Zr", 0.694, 0.8907, 0.8039], ["O", 0.7298, 0.1363, 0.401], ["O", 0.626, 0.4833, 0.1096], ["O", 0.8601, 0.6001, 0.0451], ["Zr", 0.94, 0.6544, 0.6763], ["O", 0.0863, 0.0927, 0.7614], ["O", 0.2831, 0.3428, 0.7068], ["O", 0.2035, 0.6748, 0.0943], ["O", 0.4851, 0.7555, 0.0528], ["Zr", 0.3019, 0.4348, 0.8734], ["Zr", 0.6991, 0.3239, 0.3435], ["O", 0.4336, 0.0932, 0.0406], ["Zr", 0.6481, 0.6592, 0.0463], ["O", 0.5727, 0.2746, 0.4837], ["O", 0.5304, 0.7707, 0.7712], ["O", 0.4761, 0.3739, 0.8297], ["Zr", 0.9221, 0.7653, 0.9894], ["Mg", 0.8856, 0.907, 0.2757], ["O", 0.2808, 0.3397, 0.2088], ["Mg", 0.1327, 0.2484, 0.671], ["Zr", 0.6125, 0.8971, 0.3314], ["Zr", 0.6687, 0.3788, 0.8571], ["Zr", 0.9855, 0.4631, 0.423], ["O", 0.3667, 0.0295, 0.8073], ["Zr", 0.4325, 0.6077, 0.4447], ["O", 0.8535, 0.9688, 0.8177], ["O", 0.8535, 0.5081, 0.7597], ["Zr", 0.4656, 0.441, 0.1906], ["Zr", 0.9326, 0.1606, 0.4322], ["Mg", 0.3588, 0.7062, 0.6997], ["O", 0.7679, 0.2438, 0.7349], ["Zr", 0.4497, 0.1857, 0.8742], ["O", 0.951, 0.0738, 0.2757], ["O", 0.6022, 0.6772, 0.5073], ["O", 0.0064, 0.3888, 0.1044], ["O", 0.3514, 0.4339, 0.4736], ["O", 0.4732, 0.7753, 0.3268], ["O", 0.1034, 0.1347, 0.5006], ["O", 0.0272, 0.8872, 0.4317], ["O", 0.6885, 0.7145, 0.2229], ["O", 0.0792, 0.8623, 0.9243], ["O", 0.8391, 0.5641, 0.5232], ["O", 0.0185, 0.8277, 0.671], ["O", 0.1475, 0.4887, 0.9654], ["O", 0.3738, 0.488, 0.0409], ["O", 0.5153, 0.0281, 0.2388], ["O", 0.5228, 0.008, 0.4713], ["Zr", 0.4168, 0.8999, 0.9369], ["O", 0.2884, 0.8087, 0.8301], ["O", 0.2887, 0.6834, 0.5227], ["Zr", 0.4599, 0.1508, 0.3782], ["Zr", 0.6821, 0.1382, 0.589], ["O", 0.295, 0.2589, 0.9541], ["O", 0.007, 0.6471, 0.8554], ["O", 0.0126, 0.3163, 0.7992], ["O", 0.2814, 0.1115, 0.3096], ["O", 0.7777, 0.257, 0.1894], ["O", 0.9738, 0.8371, 0.1427], ["O", 0.5942, 0.9804, 0.9402], ["O", 0.5322, 0.267, 0.2376], ["O", 0.5826, 0.4938, 0.3516], ["O", 0.5181, 0.1875, 0.6944], ["O", 0.8141, 0.3734, 0.9619], ["Mg", 0.1341, 0.7145, 0.4175], ["Zr", 0.1845, 0.9806, 0.4331], ["O", 0.8654, 0.0743, 0.5882], ["O", 0.2961, 0.909, 0.0757], ["O", 0.4551, 0.5594, 0.6395], ["O", 0.7776, 0.8363, 0.4118], ["Zr", 0.6257, 0.6234, 0.6955], ["O", 0.892, 0.1366, 0.9941], ["Zr", 0.2847, 0.1691, 0.1239], ["Mg", 0.2072, 0.2763, 0.4166], ["Zr", 0.1467, 0.9228, 0.7573], ["Mg", 0.8157, 0.4444, 0.127], ["O", 0.2477, 0.5794, 0.7699], ["O", 0.1214, 0.1089, 0.0979], ["O", 0.0908, 0.5624, 0.3062], ["O", 0.3536, 0.5779, 0.2632], ["Mg", 0.1794, 0.6821, 0.9094], ["O", 0.2254, 0.8393, 0.3109], ["O", 0.745, 0.7899, 0.9592], ["Zr", 0.7261, 0.6297, 0.3806], ["Zr", 0.6273, 0.0932, 0.1022], ["O", 0.8186, 0.4781, 0.3044]]}, "structure_after_r2scan": {"lattice_angstrom": [[10.956, -0.209, -0.214], [-0.209, 11.152, -0.177], [-0.214, -0.177, 10.833]], "sites_fractional": [["Mg", 0.3907, 0.0473, 0.6213], ["O", 0.6465, 0.5509, 0.871], ["O", 0.0757, 0.6056, 0.5511], ["Mg", 0.8414, 0.3546, 0.6641], ["Zr", 0.9481, 0.2224, 0.1415], ["O", 0.0123, 0.3006, 0.3305], ["O", 0.6801, 0.9574, 0.6463], ["Zr", 0.3382, 0.775, 0.203], ["O", 0.8276, 0.3118, 0.4834], ["O", 0.7834, 0.7416, 0.6949], ["O", 0.3475, 0.1952, 0.5232], ["O", 0.2385, 0.948, 0.5807], ["O", 0.0885, 0.3798, 0.5499], ["O", 0.7151, 0.9602, 0.1902], ["Zr", 0.9099, 0.1255, 0.821], ["Mg", 0.8642, 0.913, 0.5778], ["Zr", 0.1686, 0.5087, 0.1551], ["O", 0.6537, 0.4059, 0.6715], ["Mg", 0.2209, 0.5027, 0.606], ["Zr", 0.4578, 0.3449, 0.6193], ["O", 0.6073, 0.2218, 0.9683], ["Mg", 0.1077, 0.9482, 0.0837], ["Zr", 0.9761, 0.4686, 0.9078], ["Zr", 0.6867, 0.8736, 0.8111], ["O", 0.7403, 0.0746, 0.4223], ["O", 0.621, 0.459, 0.0847], ["O", 0.9298, 0.6026, 0.0444], ["Zr", 0.9483, 0.6613, 0.6681], ["O", 0.0893, 0.0927, 0.775], ["O", 0.2824, 0.346, 0.7034], ["O", 0.2075, 0.6789, 0.0977], ["O", 0.468, 0.7758, 0.0564], ["Zr", 0.3187, 0.4429, 0.8735], ["Zr", 0.6918, 0.3353, 0.3394], ["O", 0.4207, 0.0969, 0.0403], ["Zr", 0.5994, 0.6497, 0.0212], ["O", 0.5784, 0.2646, 0.4765], ["O", 0.5484, 0.7431, 0.7743], ["O", 0.4822, 0.3617, 0.8254], ["Zr", 0.9257, 0.7698, 0.9775], ["Mg", 0.8779, 0.9185, 0.268], ["O", 0.2844, 0.3624, 0.1792], ["Mg", 0.1218, 0.2488, 0.6796], ["Zr", 0.6169, 0.9243, 0.3516], ["Zr", 0.6727, 0.3661, 0.8747], ["Zr", 0.9797, 0.4643, 0.4265], ["O", 0.3452, 0.0309, 0.8041], ["Zr", 0.4385, 0.5931, 0.4466], ["O", 0.8582, 0.9478, 0.8383], ["O", 0.8598, 0.5105, 0.7478], ["Zr", 0.4655, 0.4451, 0.1793], ["Zr", 0.9279, 0.1536, 0.4329], ["Mg", 0.3814, 0.6995, 0.7086], ["O", 0.7564, 0.2249, 0.7609], ["Zr", 0.4455, 0.182, 0.873], ["O", 0.9588, 0.0834, 0.2622], ["O", 0.6091, 0.659, 0.5084], ["O", 0.0291, 0.3837, 0.1011], ["O", 0.3446, 0.424, 0.4677], ["O", 0.4923, 0.7809, 0.3282], ["O", 0.1031, 0.1506, 0.5066], ["O", 0.9849, 0.9457, 0.4358], ["O", 0.7024, 0.6582, 0.181], ["O", 0.0862, 0.8675, 0.9211], ["O", 0.8456, 0.5808, 0.5056], ["O", 0.0159, 0.836, 0.6595], ["O", 0.1618, 0.4894, 0.9577], ["O", 0.4169, 0.5333, 0.0169], ["O", 0.5145, 0.0364, 0.2442], ["O", 0.5097, 0.0214, 0.4819], ["Zr", 0.4013, 0.9145, 0.9543], ["O", 0.2953, 0.8104, 0.828], ["O", 0.3113, 0.679, 0.5311], ["Zr", 0.4471, 0.1559, 0.3729], ["Zr", 0.6788, 0.1257, 0.5966], ["O", 0.3012, 0.2689, 0.9475], ["O", 0.0233, 0.651, 0.8428], ["O", 0.9899, 0.3113, 0.79], ["O", 0.2655, 0.1294, 0.301], ["O", 0.7565, 0.2268, 0.2079], ["O", 0.9684, 0.8522, 0.1344], ["O", 0.5828, 0.978, 0.933], ["O", 0.5143, 0.273, 0.2355], ["O", 0.5785, 0.4909, 0.338], ["O", 0.5173, 0.1685, 0.6955], ["O", 0.8246, 0.391, 0.9794], ["Mg", 0.1611, 0.6995, 0.4298], ["Zr", 0.159, 0.9929, 0.424], ["O", 0.8774, 0.0996, 0.6173], ["O", 0.2847, 0.9189, 0.0969], ["O", 0.47, 0.5366, 0.6383], ["O", 0.7704, 0.8197, 0.3923], ["Zr", 0.6536, 0.5942, 0.6889], ["O", 0.86, 0.1411, 0.9976], ["Zr", 0.2738, 0.1866, 0.1132], ["Mg", 0.2028, 0.2848, 0.4331], ["Zr", 0.152, 0.9285, 0.7573], ["Mg", 0.8026, 0.5061, 0.122], ["O", 0.2673, 0.5804, 0.7717], ["O", 0.1084, 0.1271, 0.0777], ["O", 0.0903, 0.5608, 0.3139], ["O", 0.3558, 0.5837, 0.261], ["Mg", 0.192, 0.6828, 0.9098], ["O", 0.2145, 0.8373, 0.33], ["O", 0.7379, 0.7659, 0.9591], ["Zr", 0.7256, 0.6394, 0.3692], ["Zr", 0.6305, 0.0952, 0.1078], ["O", 0.816, 0.4725, 0.2983]]}, "run_times": ["r²SCAN and HSE06 on the channel's crystal in our DFT code (8 atoms): 279 s on 16 vCPUs (AMD EPYC).", "melt, quench and vibrations of the glass with PET-MAD, 6 runs (108 atoms): 1,157 to 1,258 s each on 4 vCPUs (Intel Xeon).", "r²SCAN relaxation of the glass in our DFT code, 6 runs (108 atoms): 94 to 515 s each on 16 vCPUs (AMD EPYC, Intel Xeon).", "levels of the glass in our DFT code, once with HSE06 and twice with dielectric-dependent PBE0, 6 runs (108 atoms): 250 to 481 s each on 16 vCPUs (AMD EPYC).", "melt and quench of the insulator on the channel with PET-MAD, 10 runs (243 atoms): 586 to 1,120 s each on 16 vCPUs (Intel Xeon).", "r²SCAN relaxation of the stack in our DFT code, 10 runs (243 atoms): 229 to 443 s each on 16 vCPUs (AMD EPYC, Intel Xeon)."]}